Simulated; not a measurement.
{"material": "Ir(111) on HfO₂(−111) (baddeleyite structure)", "family": "metal films on oxides and halides", "design": {"metal": "Ir(111)", "substrate": "HfO2(-111)"}, "interface": "Ir(111) on HfO₂(−111) (baddeleyite structure)", "metal_structure": "fcc", "model": "A clean film on a clean face, at 0 K. It is strained to a common cell with at least six of its atoms to a layer, and never to a smaller one or a multiple of that, even where the two lattices match, so it usually meets the face at many different sites. The work of adhesion is the work to part them, or twice the metal's surface energy if that is less. The contact angle follows from it by the Young–Dupré equation.", "method": "r²SCAN+rVV10 with PAW at 450 eV, in the DFT code. The learned potential PET-MAD searched for the face's reconstruction and the film's placing, and DFT relaxed the lowest that it found, with the ceramic's lower half held and the film's outer layers rigid. There is no dipole correction. Each material's crystal and surface energy, and an insulator's band edges, were calculated once beforehand, and aren't among this design's timed runs.", "check_against_measurements": {"summary": "The work of adhesion was compared with published wetting, mostly read at second hand (Harding 1970, Ogino 1973, Li 1992, Gladkikh 2015, and others). Nearly all is of liquid drops, whose works were divided by 0.78, the median ratio of the liquids' measured tensions to the calculated surface energies. On 46 pairs, changes were 0.73 J/m² off, against 0.84 for predicting none, but changes of substrate alone were no better than predicting none, and Fe, Co and Ni on silica came out about 1 J/m² too low. So the least change is supported only for a change of metal. A single contact angle, fitted to all pairs, does better, at 0.60. Pairs that reacted in the laboratory were left out, though some are allowed here, such as Ti on MgO. The angle was not scored, and the height and the barrier are unchecked. Three pairs that were found later, on Y₂O₃ and BaTiO₃, were missed by 0.4 to 0.6 J/m², and leave those figures nearly as they are. Only 16 of the listed crystals were compared, so the rest are unchecked, as are films of Sb, Bi and compounds.", "properties": {"work of adhesion": {"bar": "missed, with an error in a change of 0.73 J/m² where at most 0.45 was allowed, and 73% of signs right where 80% were needed", "least_change_taken_as_resolved": "0.8 J/m²"}}, "failed": {"a work of adhesion's change between two substrates": "an error in a change of 0.68 J/m², against a bar of 0.45 and 0.60 for predicting no change"}}, "work_of_adhesion_J_per_m2": 1.45, "work_to_part_J_per_m2": 1.45, "work_to_part_before_sides_relax_J_per_m2": 2.08, "work_to_part_by_PET_MAD_J_per_m2": 0.83, "contact_angle_degrees": 120, "metal_surface_energy_J_per_m2": 2.91, "ceramic_surface_energy_mean_of_both_faces_J_per_m2": 1.49, "first_layer_above_highest_ceramic_atom_angstrom": 1.91, "first_layer_to_nearest_ceramic_atom": {"Ir–O": {"least_angstrom": 1.96, "mean_angstrom": 2.73}, "Ir–Hf": {"least_angstrom": 2.85, "mean_angstrom": 3.24}}, "area_angstrom2": 43.7, "film_principal_strains": [0.0494, -0.0666], "angle_as_laid_between_film_shortest_in_plane_bond_and_face_shortest_repeat_degrees": 21.4, "k_mesh": [4, 4, 1], "electron_barrier_with_HSE06_edges_eV": 2.59, "ceramic_HSE06_gap_on_its_mesh_eV": 5.71, "barrier_range_over_the_middle_atoms_eV": 0.82, "barrier_definition": "The bulk's HSE06 conduction edge, lined up on the electrostatic potential at the slab's middle atoms, less the slab's r²SCAN+rVV10 Fermi level. The range is the span of those atoms' line-ups. That span is between single sites of a thin, relaxed slab, and isn't the mean's error. In 101 test designs the innermost atoms alone moved the mean by at most about 0.25 eV.", "bulk_HSE06_and_r2SCAN_edges_seconds_on_16_CPUs": 60, "structure_relaxed_by_PET_MAD": {"cell_angstrom": [[6.702, 0.0, 0.0], [3.222, 6.513, 0.0], [0.0, 0.0, 28.304]], "elements": ["O", "O", "O", "Hf", "O", "Hf", "Hf", "O", "Hf", "O", "O", "O", "O", "O", "O", "Hf", "O", "Hf", "Hf", "O", "Hf", "O", "O", "O", "O", "O", "O", "Hf", "O", "Hf", "Hf", "O", "Hf", "O", "O", "O", "Ir", "Ir", "Ir", "Ir", "Ir", "Ir", "Ir", "Ir", "Ir", "Ir", "Ir", "Ir", "Ir", "Ir", "Ir", "Ir", "Ir", "Ir", "Ir", "Ir", "Ir", "Ir", "Ir", "Ir", "Ir", "Ir", "Ir", "Ir"], "positions_angstrom": [[1.703, 1.59, 5.5], [4.651, 2.442, 5.941], [3.186, 5.781, 6.031], [6.648, 1.502, 6.378], [6.795, 3.618, 6.38], [4.805, 4.388, 6.647], [8.106, 5.097, 6.925], [6.168, 5.974, 6.684], [3.057, 1.513, 6.936], [2.854, 3.661, 7.434], [5.052, 0.548, 7.64], [1.117, 1.445, 7.983], [5.04, 4.091, 8.615], [7.821, 4.788, 8.985], [3.332, 1.727, 9.221], [3.088, 3.913, 9.527], [3.292, 5.942, 9.63], [4.828, 0.314, 9.787], [1.358, 0.984, 9.957], [6.126, 1.883, 10.103], [6.303, 3.9, 10.234], [6.092, 6.085, 10.515], [1.588, 3.014, 10.805], [4.378, 3.76, 11.15], [8.269, 6.435, 11.8], [1.155, 0.708, 12.138], [6.564, 4.199, 12.342], [6.313, 6.351, 12.66], [3.241, 1.873, 12.974], [8.017, 2.748, 12.895], [4.62, 3.417, 13.15], [2.631, 4.274, 13.339], [9.535, 6.347, 13.41], [6.126, 2.001, 13.494], [4.83, 5.413, 13.889], [7.612, 6.224, 14.21], [9.311, 4.23, 16.219], [6.946, 3.301, 16.194], [11.268, 2.464, 16.244], [8.891, 1.535, 16.202], [9.764, 7.121, 16.23], [14.082, 6.18, 16.195], [11.693, 5.184, 16.064], [10.793, 3.992, 18.397], [8.419, 3.026, 18.43], [6.032, 2.122, 18.459], [10.374, 1.135, 18.406], [11.212, 6.756, 18.414], [8.836, 5.824, 18.391], [13.156, 4.914, 18.332], [12.27, 3.62, 20.591], [9.895, 2.689, 20.591], [7.519, 1.759, 20.591], [5.144, 0.828, 20.591], [12.693, 6.411, 20.591], [10.318, 5.48, 20.591], [7.943, 4.55, 20.591], [9.385, 4.24, 22.804], [7.01, 3.309, 22.804], [11.337, 2.379, 22.804], [8.962, 1.448, 22.804], [9.808, 7.031, 22.804], [14.136, 6.101, 22.804], [11.76, 5.17, 22.804]]}, "structure_relaxed_by_DFT": {"cell_angstrom": [[6.702, 0.0, 0.0], [3.222, 6.513, 0.0], [0.0, 0.0, 28.304]], "elements": ["O", "O", "O", "Hf", "O", "Hf", "Hf", "O", "Hf", "O", "O", "O", "O", "O", "O", "Hf", "O", "Hf", "Hf", "O", "Hf", "O", "O", "O", "O", "O", "O", "Hf", "O", "Hf", "Hf", "O", "Hf", "O", "O", "O", "Ir", "Ir", "Ir", "Ir", "Ir", "Ir", "Ir", "Ir", "Ir", "Ir", "Ir", "Ir", "Ir", "Ir", "Ir", "Ir", "Ir", "Ir", "Ir", "Ir", "Ir", "Ir", "Ir", "Ir", "Ir", "Ir", "Ir", "Ir"], "positions_angstrom": [[1.703, 1.59, 5.5], [4.651, 2.442, 5.941], [3.186, 5.781, 6.031], [6.648, 1.502, 6.378], [6.795, 3.618, 6.38], [4.805, 4.388, 6.647], [8.106, 5.097, 6.925], [6.168, 5.974, 6.684], [3.057, 1.513, 6.936], [2.854, 3.661, 7.434], [5.052, 0.548, 7.64], [1.117, 1.445, 7.983], [5.04, 4.091, 8.615], [7.821, 4.788, 8.985], [3.332, 1.727, 9.221], [3.088, 3.913, 9.527], [3.292, 5.942, 9.63], [4.828, 0.314, 9.787], [1.358, 0.984, 9.957], [6.106, 1.881, 10.118], [6.303, 3.893, 10.239], [6.084, 6.073, 10.474], [1.582, 3.016, 10.797], [4.36, 3.83, 11.165], [8.289, 6.252, 11.728], [1.149, 0.667, 12.097], [6.574, 4.143, 12.351], [6.291, 6.304, 12.595], [3.255, 1.845, 12.755], [7.999, 2.689, 12.913], [4.639, 3.316, 13.154], [2.604, 4.169, 13.623], [9.548, 6.294, 13.34], [6.088, 1.885, 13.326], [4.81, 5.368, 13.79], [7.607, 6.218, 14.079], [9.306, 4.275, 15.902], [6.93, 3.37, 16.01], [11.266, 2.511, 16.041], [8.891, 1.588, 15.965], [9.76, 7.2, 16.039], [14.082, 6.25, 16.025], [11.69, 5.286, 15.932], [10.806, 4.033, 18.168], [8.436, 3.09, 18.188], [6.05, 2.163, 18.254], [10.386, 1.182, 18.199], [11.23, 6.777, 18.187], [8.858, 5.846, 18.156], [13.181, 4.947, 18.145], [12.29, 3.655, 20.383], [9.915, 2.724, 20.383], [7.54, 1.794, 20.383], [5.164, 0.864, 20.383], [12.713, 6.446, 20.383], [10.338, 5.516, 20.383], [7.963, 4.585, 20.383], [9.405, 4.275, 22.596], [7.03, 3.345, 22.596], [11.357, 2.414, 22.596], [8.982, 1.484, 22.596], [9.829, 7.067, 22.596], [14.156, 6.136, 22.596], [11.78, 5.206, 22.596]]}, "run_times": ["search of a film's placings with PET-MAD (64 atoms): 46 s on 16 vCPUs (AMD EPYC).", "r²SCAN+rVV10 relaxation of a slab, 5 runs (28 to 64 atoms): 64 to 368 s each on 16 vCPUs (AMD EPYC, Intel Xeon).", "r²SCAN+rVV10 levels of a slab (64 atoms): 61 s on 16 vCPUs (Intel Xeon)."]}